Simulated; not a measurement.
{"formula": "Rb2NaBiBr6", "space_group": "P2_1/c", "property": "effective masses", "method": {"name": "r²SCAN+rVV10 without spin–orbit coupling or phonons, as the bare bands' conductivity masses, averaged over each edge's carriers at 300 K", "program": "The DFT code and BoltzTraP2 26.3.1"}, "notes": ["A carrier's mass is the harmonic mean over directions.", "The distance to the next band is the least at one k-point, among the states within 0.1 eV of the edge.", "Spin–orbit coupling on its heavy atoms can change the masses markedly.", "Coordinates of k are in the reciprocal axes of the conventional cell.", "The remaining notes are on the crystal's structure and ground state.", "Without spin–orbit coupling, the gap in r²SCAN+rVV10 of a compound of Pb, Bi or Po can be far wider than the real one, as it is in PbTe and Bi₂Te₃.", "With spin–orbit coupling a gap in r²SCAN+rVV10 is usually too narrow, so it needn't be nearer the real one than the gap without."], "caution": "Some of these results are doubtful; see the notes after them.", "structure": {"cell": {"a": 7.598, "b": 8.121, "c": 13.428, "beta": 123.96}, "sites": [["Rb", "4e", 0.2207, 0.0811, 0.7501], ["Na", "2a", 0, 0, 0], ["Bi", "2d", 0.5, 0, 0.5], ["Br", "4e", 0.145, 0.19, 0.4554], ["Br", "4e", 0.2726, 0.6986, 0.4579], ["Br", "4e", 0.3408, 0.012, 0.251]], "relaxed_in": "r²SCAN+rVV10", "starting_structure": "a calculated one from the Alexandria database"}, "values": {"electron_mass_mₑ": 0.84, "electron_masses_by_direction_mₑ": {"along b": 0.6, "at 26° from [101]": 0.81, "at 10° from [10−1]": 1.5}, "electron_density_of_states_mass_mₑ": 0.89, "effective_density_of_conduction_states_at_300_K_per_cm3": 2.1e+19, "conduction_bottom_at": "zone-boundary point k = (0.5, 0, 0)", "distance_to_the_next_conduction_band_eV": 0.03, "hole_mass_mₑ": 7.5, "hole_masses_by_direction_mₑ": {"at 10° from the normal to the ab plane": 5.1, "at 10° from a": 9.4, "along b": 10}, "hole_density_of_states_mass_mₑ": 7.2, "effective_density_of_valence_states_at_300_K_per_cm3": 4.9e+20, "valence_top_at": "Γ", "distance_to_the_next_valence_band_eV": 0.0}, "ground_state": {"method": "r²SCAN+rVV10", "program": "dft", "energy_above_hull_meV_per_atom": 7, "magnetic_order": "none"}, "notes_on_the_results": {"notes": ["With spin–orbit coupling the conduction bottom is at Γ, so the electrons' masses may differ from these.", "The remaining notes are on the crystal's structure and ground state.", "Learned potentials relaxed some other structures of this formula and put them higher, and DFT didn't calculate them, so one may still be lower."], "on_the_method": {"known_error": "We have no test on bands as narrow as its holes', whose masses depend strongly on the functional, and whose real carriers often hop as small polarons."}}, "run_times": {"this_property": ["r²SCAN+rVV10 single point with band energies, 5 runs (20 atoms, 18 k-points): from 15 s (bands at 28 k-points) to 65 s (bands at 320 k-points) on 16 vCPUs, summing to 3.1 min.", "r²SCAN+rVV10 single point with band energies (20 atoms, 18 k-points, bands at 1 k-point): 21 s on 4 vCPUs (Intel Xeon).", "BoltzTraP2, band interpolation and Boltzmann transport (20 atoms, 10 bands, 434 irreducible k-points): 4 s on 4 vCPUs (AMD EPYC).", "Together these used 52 vCPU-minutes."]}}